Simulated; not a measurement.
{"material": "KTa₀.₇₅Nb₀.₂₅O₃/SrHfO₃ on SrHfO₃(001)", "family": "junctions of perovskite oxides", "design": {"substrate": "SrHfO3", "face": "001", "first": "KTa0.75Nb0.25O3", "second": "SrHfO3"}, "junction": "KTa₀.₇₅Nb₀.₂₅O₃/SrHfO₃ on SrHfO₃(001)", "structure": "perovskite", "substrate": "SrHfO₃", "face": "(001)", "method": {"program": "dft", "version": "0.2.0 for most permittivities and relaxations of superlattices", "settings": "PAW at 520 eV. Each layer is relaxed in r²SCAN as a strained bulk crystal. Its band edges are those of a dielectric-dependent hybrid, which is PBE0 with its share of exact exchange set once to the inverse of the layer's electronic permittivity in r²SCAN. r²SCAN adds the shifts from a finer k-mesh and from spin–orbit coupling. The potentials at the atoms of an r²SCAN superlattice line up the two layers, whose middles are held while the interfaces relax, and the barriers are the mean of its two interfaces'."}, "check_against_measurements": {"summary": "The barrier for holes was compared with five measured junctions (Schafranek et al., 2011; Treske et al., 2015; Baniecki et al., 2017; Kim et al., 2019; Hoffmann et al., 2026), which are too few for a verdict. Two of the five are photoemission values that their authors think 0.3 and 0.4 eV too small, and two more junctions were left out since laboratories disagree. Its mean error was 0.58 eV in a value, more than the measured values' mean size of 0.34 eV, and 0.43 eV in a change between two junctions, which beats predicting no change (0.73 eV) only through one of the five. Two barriers calculated as 1.1 eV were measured as 0.16 and 0.30 eV, and one calculated as −0.54 eV as 0.15 eV. HSE06, which hadn't been chosen beforehand, did better on the same five, with 0.37 eV in a value and 0.16 eV in a change. The barrier for electrons did worse than predicting no change, with a mean error of 1.2 eV on six junctions, whose values were derived from valence offsets and gaps, or from tunnelling fits that their authors call underestimates (Kim et al., 2017 and 2019; Cho et al., 2021). Alloys and the gaps are unchecked.", "properties": {"barrier for holes": {"bar": "missed, with too few cases, an error in a change of 0.43 eV, against a bar of 0.35 and 0.73 for predicting no change, and an error in a value of 0.58 eV, against a bar of 0.17", "least_change_taken_as_resolved": "0.75 eV"}}, "failed": {"barrier for electrons": "an error in a change of 0.83 eV, against a bar of 0.13 and 0.27 for predicting no change"}}, "warnings": "An alloy is one small ordered cell, the interfaces are undoped, and the atoms don't vibrate. Whether a layer could be grown, or would relax its strain, separate or take another structure, is untested. Each bulk layer keeps a centre of inversion, so a ferroelectric is calculated unpolarised. The superlattice's free planes can polarise. In five junctions with a titanate, barring their moves in the plane changed the r²SCAN line-up by up to 0.05 eV. Relaxed in the DFT code's r²SCAN, eleven alloys' lattice constants lay from 0.1% below to 0.8% above the interpolated ones, so an alloy's strains can be out by that much. Two B cations in equal amounts are in rock-salt order, whose gap may be far from a random alloy's. The layers share an AO plane at one interface and a BO₂ plane at the other, and the barriers are the mean of the two. Those planes leave no charge even where the cations' valences differ, so any electron gas is left out.", "definitions": "The barrier for electrons is the second layer's conduction edge less the first's, and that for holes is the first's valence edge less the second's. Of the four methods, the last is the result, and the only one that the check against measurements speaks of. The substrate only sets the lattice in the plane. Strain is positive under tension, against a lattice that in an alloy is interpolated linearly between calculated ones.", "barriers_from_the_first_layer_into_the_second_eV": {"r²SCAN": {"electrons": 2.356, "holes": 0.273}, "HSE06": {"electrons": 2.46, "holes": 0.341}, "dielectric-dependent hybrid": {"electrons": 2.606, "holes": 0.643}, "that hybrid with spin–orbit coupling": {"electrons": 2.594, "holes": 0.594}}, "calculated_alignment": "straddling (type I)", "layers": [{"material": "KTa₀.₇₅Nb₀.₂₅O₃", "is_an_ordered_model_of_an_alloy": true, "strains_along_the_cell_vectors_in_the_plane_percent": [2.39, 2.39], "principal_strains_in_the_plane_percent": [2.39, 2.39], "strain_along_the_growth_percent": -0.81, "mean_bonds_A": {"Ta–O": 2.021, "Nb–O": 2.025}, "mean_B_O_B_angles_degrees": {"in the plane": 180.0, "across the plane": 180.0}, "electronic_permittivity_r2scan": 5.2, "share_of_exact_exchange": 0.192, "orbitals_of_the_edges_r2scan": {"valence": {"O 2p": 1.0}, "conduction": {"O 2p": 0.005, "Ta 5d": 0.429, "Nb 4d": 0.564}}, "gap_eV": {"r²SCAN": 2.133, "HSE06": 3.041, "dielectric-dependent hybrid": 3.292, "that hybrid with spin–orbit coupling": 3.248}, "structure_before_relaxing_A": {"symbols": ["O", "O", "O", "O", "O", "O", "O", "O", "O", "O", "O", "O", "Ta", "Ta", "Ta", "Nb", "K", "K", "K", "K"], "cell": [[5.78, 0.0, 0.0], [0.0, 5.78, 0.0], [0.0, 0.0, 7.870599]], "positions": [[1.3005, 1.5895, -0.196771], [4.1905, 1.3005, 0.196771], [1.5895, 4.4795, -0.196771], [4.4795, 4.1905, 0.196771], [0.288991, 0.0, 1.96765], [2.601009, 2.89, 1.96765], [1.3005, 1.5895, 4.13207], [4.1905, 1.3005, 3.738529], [1.5895, 4.4795, 4.13207], [4.4795, 4.1905, 3.738529], [-0.288991, 0.0, 5.902949], [3.178991, 2.89, 5.902949], [0.0, 0.0, 0.0], [2.89, 2.89, 0.0], [0.0, 0.0, 3.9353], [2.89, 2.89, 3.9353], [2.89, 0.0, 1.96765], [0.0, 2.89, 1.96765], [2.89, 0.0, 5.902949], [0.0, 2.89, 5.902949]]}, "structure_after_relaxing_A": {"symbols": ["O", "O", "O", "O", "O", "O", "O", "O", "O", "O", "O", "O", "Ta", "Ta", "Ta", "Nb", "K", "K", "K", "K"], "cell": [[5.78, 0.0, 0.0], [0.0, 5.78, 0.0], [2e-06, 1.2e-05, 7.917953]], "positions": [[1.445743, 1.445751, 7.917944], [4.334262, 1.445742, 3.7e-05], [1.44574, 4.334269, 7.917916], [4.334259, 4.334261, 9e-06], [4.9e-05, 4.7e-05, 1.97758], [2.889961, 2.89001, 1.980407], [1.441626, 1.441636, 3.958984], [4.338379, 1.441641, 3.958932], [1.441623, 4.338371, 3.959021], [4.338377, 4.338376, 3.958969], [5.779954, -3.5e-05, 5.940373], [2.890041, 2.890002, 5.937546], [-0.0, 0.0, -0.0], [2.89, 2.89, -0.0], [1e-06, 6e-06, 3.958977], [2.890001, 2.890006, 3.958977], [2.890007, -0.0, 1.983272], [1.1e-05, 2.89009, 1.983267], [2.889995, 1.2e-05, 5.934681], [-9e-06, 2.889922, 5.934686]]}}, {"material": "SrHfO₃", "is_an_ordered_model_of_an_alloy": false, "strains_along_the_cell_vectors_in_the_plane_percent": [0.0, 0.0], "principal_strains_in_the_plane_percent": [0.0, 0.0], "strain_along_the_growth_percent": -0.1, "mean_bonds_A": {"Hf–O": 2.082}, "mean_B_O_B_angles_degrees": {"in the plane": 158.0, "across the plane": 157.3}, "electronic_permittivity_r2scan": 4.08, "share_of_exact_exchange": 0.245, "orbitals_of_the_edges_r2scan": {"valence": {"O 2p": 0.979, "Hf 5p": 0.009, "Hf 4f": 0.009}, "conduction": {"O 2p": 0.023, "Hf 5d": 0.977}}, "gap_eV": {"r²SCAN": 4.762, "HSE06": 5.842, "dielectric-dependent hybrid": 6.542, "that hybrid with spin–orbit coupling": 6.437}, "structure_before_relaxing_A": {"symbols": ["O", "O", "O", "O", "O", "O", "O", "O", "O", "O", "O", "O", "Hf", "Hf", "Hf", "Hf", "Sr", "Sr", "Sr", "Sr"], "cell": [[5.78, 0.0, 0.0], [0.0, 5.78, 0.0], [0.0, 0.0, 8.174]], "positions": [[1.3005, 1.5895, -0.204354], [4.1905, 1.3005, 0.204354], [1.5895, 4.4795, -0.204354], [4.4795, 4.1905, 0.204354], [0.288995, 0.0, 2.0435], [2.601005, 2.89, 2.0435], [1.3005, 1.5895, 4.291354], [4.1905, 1.3005, 3.882646], [1.5895, 4.4795, 4.291354], [4.4795, 4.1905, 3.882646], [-0.288995, 0.0, 6.1305], [3.178995, 2.89, 6.1305], [0.0, 0.0, 0.0], [2.89, 2.89, 0.0], [0.0, 0.0, 4.087], [2.89, 2.89, 4.087], [2.89, 0.0, 2.0435], [0.0, 2.89, 2.0435], [2.89, 0.0, 6.1305], [0.0, 2.89, 6.1305]]}, "structure_after_relaxing_A": {"symbols": ["O", "O", "O", "O", "O", "O", "O", "O", "O", "O", "O", "O", "Hf", "Hf", "Hf", "Hf", "Sr", "Sr", "Sr", "Sr"], "cell": [[5.78, 0.0, 0.0], [0.0, 5.78, 0.0], [0.0, 0.0, 8.165971]], "positions": [[1.258834, 1.631939, 7.868337], [4.148834, 1.258061, 0.297634], [1.631166, 4.521939, 7.868337], [4.521166, 4.148061, 0.297634], [0.401186, 0.085236, 2.041493], [2.488814, 2.975236, 2.041493], [1.258834, 1.631939, 4.380619], [4.148834, 1.258061, 3.785352], [1.631166, 4.521939, 4.380619], [4.521166, 4.148061, 3.785352], [5.378814, -0.085236, 6.124478], [3.291186, 2.804764, 6.124478], [0.0, -0.0, 0.0], [2.89, 2.89, 0.0], [0.0, -0.0, 4.082985], [2.89, 2.89, 4.082985], [2.920669, -0.14694, 2.041493], [-0.030669, 2.74306, 2.041493], [2.859331, 0.14694, 6.124478], [0.030669, 3.03694, 6.124478]]}}], "superlattice": {"thicknesses_A": {"KTa₀.₇₅Nb₀.₂₅O₃": 21.8, "SrHfO₃": 26.5}, "atoms_held": [1, 3, 6, 8, 11, 14, 17, 20, 23, 26, 29, 31, 34, 36, 39, 42, 45, 48, 51, 53, 56, 59, 63, 66, 70, 73, 76, 79, 82, 85, 89, 92, 95, 98, 102, 105, 108, 111, 115, 118], "structure_before_relaxing_A": {"symbols": ["O", "O", "O", "O", "O", "O", "O", "O", "O", "O", "O", "O", "O", "O", "O", "O", "O", "O", "O", "O", "O", "O", "O", "O", "O", "O", "O", "O", "O", "O", "O", "O", "O", "Ta", "Ta", "Ta", "Ta", "Ta", "Ta", "Ta", "Ta", "Nb", "Nb", "Nb", "K", "K", "K", "K", "K", "K", "K", "K", "K", "K", "K", "O", "O", "O", "O", "O", "O", "O", "O", "O", "O", "O", "O", "O", "O", "O", "O", "O", "O", "O", "O", "O", "O", "O", "O", "O", "O", "O", "O", "O", "O", "O", "O", "O", "O", "O", "O", "O", "O", "O", "Hf", "Hf", "Hf", "Hf", "Hf", "Hf", "Hf", "Hf", "Hf", "Hf", "Hf", "Hf", "Hf", "Sr", "Sr", "Sr", "Sr", "Sr", "Sr", "Sr", "Sr", "Sr", "Sr", "Sr", "Sr", "Sr"], "cell": [[5.78, 0.0, 0.0], [0.0, 5.78, 0.0], [6e-06, 3.3e-05, 48.313776]], "positions": [[1.445746, 1.445772, 48.313767], [1.445743, 1.445751, 7.917944], [1.445745, 1.445763, 15.835897], [4.334264, 1.445754, 7.91799], [4.334266, 1.445766, 15.835943], [1.445743, 4.33429, 48.313739], [1.44574, 4.334269, 7.917916], [1.445742, 4.334281, 15.835869], [4.334261, 4.334273, 7.917962], [4.334263, 4.334285, 15.835915], [4.9e-05, 4.7e-05, 1.97758], [5.1e-05, 5.9e-05, 9.895533], [5.3e-05, 7.1e-05, 17.813486], [2.889961, 2.89001, 1.980407], [2.889963, 2.890022, 9.89836], [2.889965, 2.890034, 17.816313], [1.441626, 1.441636, 3.958984], [1.441628, 1.441648, 11.876937], [1.44163, 1.44166, 19.79489], [4.338379, 1.441641, 3.958932], [4.338381, 1.441653, 11.876885], [4.338383, 1.441665, 19.794838], [1.441623, 4.338371, 3.959021], [1.441625, 4.338383, 11.876974], [1.441627, 4.338395, 19.794927], [4.338377, 4.338376, 3.958969], [4.338379, 4.338388, 11.876922], [4.338381, 4.3384, 19.794875], [5.779954, 5.779965, 5.940373], [5.779956, 5.779977, 13.858326], [2.890041, 2.890002, 5.937546], [2.890043, 2.890014, 13.855499], [2.890045, 2.890026, 21.773452], [-0.0, 0.0, -0.0], [2e-06, 1.2e-05, 7.917953], [4e-06, 2.4e-05, 15.835906], [2.890002, 2.890012, 7.917953], [2.890004, 2.890024, 15.835906], [1e-06, 6e-06, 3.958977], [3e-06, 1.8e-05, 11.87693], [5e-06, 3e-05, 19.794883], [2.890001, 2.890006, 3.958977], [2.890003, 2.890018, 11.87693], [2.890005, 2.89003, 19.794883], [2.890007, 5.78, 1.983272], [2.890009, 1.2e-05, 9.901225], [2.890011, 2.4e-05, 17.819178], [1.1e-05, 2.89009, 1.983267], [1.3e-05, 2.890102, 9.90122], [1.5e-05, 2.890114, 17.819173], [2.889995, 1.2e-05, 5.934681], [2.889997, 2.4e-05, 13.852634], [5.779991, 2.889922, 5.934686], [5.779993, 2.889934, 13.852639], [5.779995, 2.889946, 21.770592], [1.25884, 1.631972, 23.51823], [1.25884, 1.631972, 31.684201], [1.25884, 1.631972, 39.850172], [4.14884, 1.258094, 24.113498], [4.14884, 1.258094, 32.279469], [4.14884, 1.258094, 40.44544], [4.148834, 1.258061, 0.297634], [1.631171, 4.521972, 23.51823], [1.631171, 4.521972, 31.684201], [1.631172, 4.521972, 39.850172], [4.521172, 4.148094, 24.113498], [4.521172, 4.148094, 32.279469], [4.521172, 4.148094, 40.44544], [4.521166, 4.148061, 0.297634], [0.401192, 0.085269, 25.857357], [0.401192, 0.085269, 34.023328], [0.401192, 0.085269, 42.189299], [2.48882, 2.975269, 25.857357], [2.48882, 2.975269, 34.023328], [2.48882, 2.975269, 42.189299], [1.25884, 1.631972, 28.196483], [1.25884, 1.631972, 36.362454], [1.25884, 1.631972, 44.528425], [4.14884, 1.258094, 27.601216], [4.14884, 1.258094, 35.767187], [4.14884, 1.258094, 43.933158], [1.631172, 4.521972, 28.196483], [1.631171, 4.521972, 36.362454], [1.631172, 4.521972, 44.528425], [4.521172, 4.148094, 27.601216], [4.521172, 4.148094, 35.767187], [4.521172, 4.148094, 43.933158], [5.37882, 5.694797, 21.774371], [5.37882, 5.694797, 29.940342], [5.37882, 5.694797, 38.106313], [5.37882, 5.694797, 46.272284], [3.291191, 2.804797, 29.940342], [3.291191, 2.804797, 38.106313], [3.291191, 2.804797, 46.272284], [6e-06, 3.3e-05, 23.815864], [6e-06, 3.3e-05, 31.981835], [6e-06, 3.3e-05, 40.147806], [2.890006, 2.890033, 23.815864], [2.890006, 2.890033, 31.981835], [2.890006, 2.890033, 40.147806], [2.89, 2.89, 0.0], [6e-06, 3.3e-05, 27.898849], [6e-06, 3.3e-05, 36.06482], [6e-06, 3.3e-05, 44.230791], [2.890005, 2.890033, 27.898849], [2.890006, 2.890033, 36.06482], [2.890005, 2.890033, 44.230791], [2.920674, 5.633093, 25.857357], [2.920674, 5.633093, 34.023328], [2.920674, 5.633093, 42.189299], [5.749336, 2.743093, 25.857357], [5.749336, 2.743093, 34.023328], [5.749336, 2.743093, 42.189299], [2.859336, 0.146973, 21.774371], [2.859336, 0.146973, 29.940342], [2.859336, 0.146973, 38.106313], [2.859336, 0.146973, 46.272284], [0.030675, 3.036973, 29.940342], [0.030675, 3.036973, 38.106313], [0.030675, 3.036973, 46.272284]]}, "structure_after_relaxing_A": {"symbols": ["O", "O", "O", "O", "O", "O", "O", "O", "O", "O", "O", "O", "O", "O", "O", "O", "O", "O", "O", "O", "O", "O", "O", "O", "O", "O", "O", "O", "O", "O", "O", "O", "O", "Ta", "Ta", "Ta", "Ta", "Ta", "Ta", "Ta", "Ta", "Nb", "Nb", "Nb", "K", "K", "K", "K", "K", "K", "K", "K", "K", "K", "K", "O", "O", "O", "O", "O", "O", "O", "O", "O", "O", "O", "O", "O", "O", "O", "O", "O", "O", "O", "O", "O", "O", "O", "O", "O", "O", "O", "O", "O", "O", "O", "O", "O", "O", "O", "O", "O", "O", "O", "Hf", "Hf", "Hf", "Hf", "Hf", "Hf", "Hf", "Hf", "Hf", "Hf", "Hf", "Hf", "Hf", "Sr", "Sr", "Sr", "Sr", "Sr", "Sr", "Sr", "Sr", "Sr", "Sr", "Sr", "Sr", "Sr"], "cell": [[5.78, 0.0, 0.0], [0.0, 5.78, 0.0], [6e-06, 3.3e-05, 48.313776]], "positions": [[1.4105, 1.404179, 48.071125], [1.445743, 1.445751, 7.917944], [1.421478, 1.421218, 15.826801], [4.334264, 1.445754, 7.91799], [4.31346, 1.470593, 15.846313], [1.39897, 4.369155, 48.061831], [1.44574, 4.334269, 7.917916], [1.422491, 4.359963, 15.824135], [4.334261, 4.334273, 7.917962], [4.313067, 4.311241, 15.844031], [0.076939, -0.025098, 1.958432], [5.1e-05, 5.9e-05, 9.895533], [-0.007624, -0.005512, 17.814119], [2.821648, 2.854703, 2.037248], [2.889963, 2.890022, 9.89836], [2.810004, 2.893791, 17.799422], [1.414569, 1.419334, 3.988887], [1.441628, 1.441648, 11.876937], [1.450062, 1.391625, 19.875641], [4.375526, 1.415844, 3.941491], [4.338381, 1.441653, 11.876885], [4.313027, 1.460143, 19.725048], [1.464183, 4.327804, 3.990397], [1.441625, 4.338383, 11.876974], [1.44644, 4.389976, 19.881147], [4.314981, 4.322683, 3.943886], [4.338379, 4.338388, 11.876922], [4.296024, 4.344007, 19.747968], [5.769822, 5.758702, 5.941008], [5.779956, 5.779977, 13.858326], [2.899814, 2.867789, 5.951076], [2.890043, 2.890014, 13.855499], [3.004828, 2.841689, 21.708333], [-0.028905, 0.034804, -0.008754], [2e-06, 1.2e-05, 7.917953], [0.149908, 0.000622, 15.831134], [2.890002, 2.890012, 7.917953], [3.036331, 2.891655, 15.836289], [0.011221, 0.169399, 3.970651], [3e-06, 1.8e-05, 11.87693], [0.146267, 0.007488, 19.797248], [2.885977, 3.080925, 3.958457], [2.890003, 2.890018, 11.87693], [3.072139, 2.902159, 19.787289], [2.893227, 5.860367, 1.999481], [2.890009, 1.2e-05, 9.901225], [2.96516, 0.005245, 17.781791], [-0.006803, 2.952108, 1.999513], [1.3e-05, 2.890102, 9.90122], [0.09532, 2.89302, 17.804488], [2.896781, 0.055781, 5.95571], [2.889997, 2.4e-05, 13.852634], [5.778254, 2.933407, 5.956498], [5.779993, 2.889934, 13.852639], [5.843044, 2.917531, 21.802599], [1.334595, 1.577511, 23.693739], [1.25884, 1.631972, 31.684201], [1.255171, 1.634155, 39.859725], [4.18961, 1.273049, 24.00279], [4.14884, 1.258094, 32.279469], [4.14313, 1.251983, 40.442175], [4.390288, 1.433034, -0.002139], [1.702786, 4.563712, 23.587548], [1.631171, 4.521972, 31.684201], [1.634031, 4.525234, 39.855785], [4.511079, 4.180379, 24.068618], [4.521172, 4.148094, 32.279469], [4.527088, 4.141803, 40.4405], [4.347526, 4.392846, -0.016082], [0.355826, 0.042396, 25.859969], [0.401192, 0.085269, 34.023328], [0.375942, 0.076941, 42.190355], [2.536177, 2.990319, 25.86086], [2.48882, 2.975269, 34.023328], [2.510588, 2.977448, 42.184379], [1.257704, 1.63628, 28.172033], [1.25884, 1.631972, 36.362454], [1.195463, 1.687747, 44.465265], [4.142694, 1.24644, 27.60142], [4.14884, 1.258094, 35.767187], [4.111562, 1.21847, 43.993111], [1.642289, 4.526246, 28.195988], [1.631171, 4.521972, 36.362454], [1.683749, 4.575785, 44.477947], [4.546217, 4.125723, 27.629281], [4.521172, 4.148094, 35.767187], [4.554975, 4.113216, 44.00879], [5.548923, 5.780293, 21.706104], [5.382063, 5.700365, 29.943297], [5.37882, 5.694797, 38.106313], [5.523014, 5.749175, 46.295621], [3.290215, 2.797008, 29.943744], [3.291191, 2.804797, 38.106313], [3.163411, 2.818377, 46.263523], [0.052714, -0.022516, 23.825638], [6e-06, 3.3e-05, 31.981835], [-0.004376, -0.000275, 40.142282], [2.887316, 2.886704, 23.840271], [2.890006, 2.890033, 31.981835], [2.893428, 2.890325, 40.142402], [2.887066, 2.931197, -0.014766], [-0.001292, -0.002515, 27.902038], [6e-06, 3.3e-05, 36.06482], [0.01775, -0.007179, 44.224332], [2.902167, 2.895678, 27.904359], [2.890006, 2.890033, 36.06482], [2.868976, 2.88034, 44.22445], [2.92175, 5.660882, 25.811319], [2.920674, 5.633093, 34.023328], [2.913709, 5.630809, 42.196051], [5.766623, 2.749709, 25.833164], [5.749336, 2.743093, 34.023328], [5.754055, 2.742741, 42.198958], [2.96571, 0.074172, 21.813121], [2.861049, 0.149554, 29.934705], [2.859336, 0.146973, 38.106313], [2.899763, 0.081437, 46.312075], [0.033932, 3.036034, 29.929841], [0.030675, 3.036973, 38.106313], [-0.028738, 2.963975, 46.310584]]}}, "run_times": ["r²SCAN relaxation of a strained layer in the DFT code, 4 runs (20 atoms): 24 to 96 s each on 16 vCPUs (AMD EPYC, Intel Xeon).", "r²SCAN bands and permittivity of a strained layer in the DFT code (20 atoms): 569 s on 16 vCPUs (Intel Xeon).", "r²SCAN, HSE06, dielectric-dependent hybrid and spin–orbit levels of a strained layer in the DFT code, 2 runs (20 atoms): 98 to 177 s each on 16 vCPUs (AMD EPYC).", "r²SCAN bands and permittivity of a strained layer in the DFT code (20 atoms): 124 s on 16 vCPUs (Intel Xeon).", "r²SCAN relaxation of the superlattice (120 atoms): 380 s on 16 vCPUs (Intel Xeon)."]}